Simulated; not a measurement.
{"formula": "FeCoGe4", "space_group": "Cmmm", "property": "surface energy and work function", "of": {"face": "(1 1 0)", "terminations": ["Ge, with Co at 1.25 Å beneath it as cut", "Ge, with Fe at 1.24 Å beneath it as cut"]}, "method": {"name": "r²SCAN on a slab", "program": "dft", "known_error": "In our r²SCAN tests on four faces of Fe and Ni, work functions were 0.25 to 1.0 eV too low, and Fe's mean surface energy matched measurement; other magnets' are untested."}, "notes": ["The slab was started in the crystal's magnetic order, and no other was tried at the face.", "The surface stress is rough: in our test on one face of a metal, it went from 0.8 to 1.9 N/m with the mesh and the thickness.", "The moments are sizes, for each element's outermost atoms, however deep those lie. Each is within a sphere whose radius is about 0.4 of its atom's shortest bond, so a change in that bond at the face changes the value by that alone.", "The cut breaks 5.8 Co–Ge (2.30 Å) and 5.8 Fe–Ge (2.29 Å) bonds per nm², for the two new faces together.", "The slab's two sides differ, so its energy and stress are their means, and any pair of numbers is in the order of the terminations.", "The slab is bare and stoichiometric. A learned potential (PET-OMat) chose its cut and starting positions, from which r²SCAN relaxed it, with its middle held. A reconstruction may have been missed, and no other thickness was tried.", "The remaining notes are on the crystal's structure and ground state.", "r²SCAN puts the magnetic metals Cr, Fe and Co too low in energy beside many of their compounds, so one that has been made can seem unstable, most of all where that element is among its competing phases.", "r²SCAN can give a metal moments that are too large, or that the real one lacks, and can choose the wrong order."], "caution": "Some of these results are doubtful; see the notes after them.", "structure": {"cell": {"a": 8.13, "b": 8.111, "c": 3.019}, "sites": [["Fe", "2a", 0, 0, 0], ["Co", "2c", 0.5, 0, 0.5], ["Ge", "4g", 0.2818, 0, 0], ["Ge", "4j", 0, 0.2167, 0.5]], "relaxed_in": "r²SCAN", "starting_structure": "a calculated one from the Alexandria database", "slab": {"atoms": 12, "thickness_A": 11.5, "surface_cell": {"a": 3.02, "b": 5.74, "gamma": 90.0}}}, "values": {"mean_surface_energy_J_per_m2": 1.44, "work_function_eV": [4.31, 4.46], "mean_tensile_surface_stress_averaged_over_directions_N_per_m": 1.2, "outer_atoms_move_out_from_slab_middle_A": [{"Ge": -0.85}, {"Ge": -0.62}], "moment_within_spheres_of_topmost_atoms_μB": [{"Co": 0.78, "Fe": 0.96}, {"Co": 0.57, "Fe": 2.41}], "their_moment_within_spheres_in_the_crystal_μB": [{"Co": 0.55, "Fe": 0.82}, {"Co": 0.55, "Fe": 0.82}]}, "ground_state": {"method": "r²SCAN", "program": "dft", "energy_above_hull_meV_per_atom": 191, "magnetic_order": "ferromagnetic"}, "notes_on_the_results": {"notes": ["Those differ slightly, which adds to the error of any difference between the runs, and can by itself fail a check.", "Relaxing moves Ge atoms by up to 1.1 Å, so the values are of a face that has rearranged, and may no longer end as it was cut.", "Another cut of this face gives 1.77 J/m².", "Another cut of this face, which the learned potential puts about as low or lower, wasn't calculated to the end or failed a check."]}, "run_times": {"this_property": ["The learned potential PET-OMat, first guess at the structure, which DFT may not use (6 atoms): 8 s on 4 vCPUs (AMD EPYC).", "The learned potential PET-OMat, screening and relaxations of candidate slabs, 3 runs (at most 96 atoms): from 50 s (1 face) to 4.2 min (13 faces) on 16 vCPUs (Intel Xeon), summing to 6.1 min.", "r²SCAN relaxation in a fixed cell, 4 runs (spin-polarised, cell with vacuum): from 42 s (12 atoms, 84 k-points, 6 steps) to 1.7 min (24 atoms, 48 k-points, 7 steps) on 16 vCPUs (AMD EPYC), summing to 5.7 min.", "r²SCAN single point, 10 runs (spin-polarised): from 29 s (6 atoms, 2,160 k-points) to 1.9 min (24 atoms, 90 k-points, cell with vacuum) on 16 vCPUs (AMD EPYC), summing to 10 min.", "r²SCAN relaxation in a fixed cell, with its SCF unconverged (24 atoms, 42 k-points, spin-polarised, cell with vacuum, 3 steps): 19 min on 16 vCPUs (AMD EPYC).", "r²SCAN relaxation in a fixed cell (24 atoms, 42 k-points, spin-polarised, cell with vacuum, 25 steps): 71 min on 32 vCPUs (AMD EPYC).", "Together these used 49 vCPU-hours.", "These runs were for 5 cuts of its faces together."]}}